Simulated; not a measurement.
{"formula": "Ba3Yb2MoO9", "space_group": "P-3m1", "property": "band gap", "method": {"name": "HSE06, without phonons or spin–orbit coupling", "program": "dft", "known_error": "We have no test on such magnets, and in our tests on 44 magnetic insulators of 3d metals HSE06 missed the measured gap by 0.7 eV on average."}, "notes": ["Whether the gap is direct is judged in the zone of the magnetic cell, which is 4 times as large as the crystal's primitive cell and folds its bands.", "Spin–orbit coupling, which is left out, splits a partly filled f shell, and may change this gap markedly.", "The remaining notes are on the crystal's structure and ground state.", "r²SCAN binds trivalent Yb too weakly, by about 0.6 eV for each Yb atom beyond its usual error, and divalent YbCl₂ by 0.4, in our tests against measurement. It also puts Yb's filled 4f levels too high, which narrows the gap of a compound of divalent Yb or closes it.", "r²SCAN can choose the wrong magnetic order, or give one to a crystal that really has none."], "caution": "The crystal's structure or ground state is in some doubt; see the notes after the results.", "structure": {"cell": {"a": 5.968, "c": 7.312}, "sites": [["Ba", "1a", 0, 0, 0], ["Ba", "2d", "1/3", "2/3", 0.3193], ["Yb", "2d", "1/3", "2/3", 0.8314], ["Mo", "1b", 0, 0, 0.5], ["O", "3e", 0.5, 0, 0], ["O", "6i", 0.1531, 0.8469, 0.6503]], "relaxed_in": "r²SCAN", "starting_structure": "a guess, made by putting other elements into another crystal's structure, and relaxing or resizing it with learned potentials"}, "values": {"band_gap_eV": 3.06, "gap_type": "direct", "least_direct_gap_eV": 3.06, "band_gap_with_spin_orbit_eV": null}, "ground_state": {"method": "r²SCAN", "program": "dft", "energy_above_hull_meV_per_atom": 0, "band_gap_eV": 0.83, "band_gap_with_spin_orbit_eV": 0.67, "magnetic_order": "antiferromagnetic", "kind_of_order_is_decided_in_this_method": false}, "notes_on_the_results": {"notes": ["HSE06 with spin–orbit coupling isn't set up here for magnets. The change that the coupling makes in r²SCAN would leave a gap of 2.90 eV, but what it does to this partly filled shell there needn't hold in HSE06.", "The remaining notes are on the crystal's structure and ground state.", "The magnetic order is undecided, since the lowest states are too close to rank with confidence.", "The gap depends on the order: in r²SCAN and on the same k-points, another state, with a net moment of 2.0 μB per formula unit, has a gap that is 0.13 eV narrower.", "In its magnetic order, a distortion shifts atoms by up to 0.05 Å, which is averaged out in the structure that is given.", "The ground state's band edges weren't searched for again with spin–orbit coupling, so its gap with that may be too wide."]}, "run_times": {"this_property": ["HSE06 single point with band energies (60 atoms, 9 k-points, bands at 1 k-point, spin-polarised): 63 min on 32 vCPUs (Intel Xeon)."]}}